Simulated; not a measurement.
{"formula": "La2Cu2O5", "space_group": "Pbam", "property": "surface energy and band edges", "of": {"face": "(1 1 0)", "termination": "O, with CuO at 1.16 Å and La at 1.47 Å beneath it as cut"}, "method": {"name": "r²SCAN on a slab", "program": "dft"}, "notes": ["The cut isn't flat, but goes round some atoms.", "The cut breaks 21.7 La–O (2.72 to 2.91 Å) and 13.0 Cu–O (1.90 to 2.26 Å) bonds per nm², for the two new faces together.", "The slab is bare and stoichiometric. A learned potential (PET-OMat) chose its cut and starting positions, from which r²SCAN relaxed it, with its middle held.", "The remaining notes are on the crystal's structure and ground state.", "r²SCAN can choose the wrong magnetic order, or give one to a crystal that really has none."], "caution": "Some of these results are doubtful; see the notes after them.", "values": {"surface_energy_J_per_m2": null, "ionisation_energy_eV": null, "electron_affinity_eV": null}, "structure": {"cell": {"a": 5.472, "b": 10.504, "c": 3.883}, "sites": [["La", "4g", 0.193, 0.1382, 0], ["Cu", "4h", 0.2056, 0.3945, 0.5], ["O", "2b", 0, 0, 0.5], ["O", "4g", 0.2135, 0.3964, 0], ["O", "4h", 0.0768, 0.7113, 0.5]], "relaxed_in": "r²SCAN", "starting_structure": "a measured one from the Crystallography Open Database", "slab": {"atoms": 180, "thickness_A": 24.3, "surface_cell": {"a": 7.77, "b": 11.84, "gamma": 90.0}}}, "ground_state": {"method": "r²SCAN", "program": "dft", "energy_above_hull_meV_per_atom": 13, "magnetic_order": "antiferromagnetic"}, "notes_on_the_results": {"notes": ["The slab, or the cell that it's set against, may not have kept the crystal's state of spins and orbitals, since the slab has under a quarter of that cell's gap. So its figures are unreliable, and none is given as a value.", "The remaining notes are on the crystal's structure and ground state.", "Without a U, the gap in r²SCAN of a compound with moments on an open d shell can be several times too narrow."], "on_the_method": {"known_error": "None applies, since it gives no value."}}, "run_times": {"this_property": ["The learned potential PET-OMat, first guess at the structure, which DFT may not use (36 atoms): 10 s on 4 vCPUs (AMD EPYC).", "The learned potential PET-OMat, screening and relaxations of candidate slabs, 6 runs: from 4 s (at most 96 atoms) to 6.8 min (at most 200 atoms, 8 faces) on 16 vCPUs (AMD EPYC), summing to 19 min.", "r²SCAN relaxation in a fixed cell, 5 runs (spin-polarised, cell with vacuum): from 2.8 min (36 atoms, 15 k-points, 7 steps) to 1.8 h (108 atoms, 20 k-points, 3 steps) on 16 vCPUs (AMD EPYC), summing to 3.7 h.", "r²SCAN relaxation in a fixed cell, 4 runs (spin-polarised, cell with vacuum): from 44 min (144 atoms, 4 k-points, 10 steps) to 7.7 h (180 atoms, 20 k-points, 6 steps) on 32 vCPUs (AMD EPYC), summing to 14 h.", "r²SCAN single point, 10 runs (spin-polarised): from 28 s (36 atoms, 9 k-points, cell with vacuum) to 11 min (108 atoms, 12 k-points, cell with vacuum) on 16 vCPUs, summing to 46 min.", "r²SCAN single point, 5 runs (spin-polarised, cell with vacuum): from 11 min (108 atoms, 35 k-points) to 2.4 h (216 atoms, 9 k-points) on 32 vCPUs, summing to 3.8 h.", "r²SCAN single point with band energies, 2 runs (spin-polarised): 37 s (36 atoms, 54 k-points, bands at 1 k-point) and 10 min (72 atoms, 24 k-points, bands at 22 k-points, cell with vacuum) on 16 vCPUs.", "r²SCAN single point with band energies (36 atoms, 16 k-points, bands at 1 k-point, spin-polarised): 38 s on 4 vCPUs (AMD EPYC).", "r²SCAN single point with band energies, 2 runs (bands at 14 k-points, spin-polarised, cell with vacuum): 33 min (180 atoms, 12 k-points) and 1.8 h (216 atoms, 9 k-points) on 32 vCPUs.", "HSE06 single point with band energies (36 atoms, 16 k-points, bands at 6 k-points, spin-polarised): 6.0 min on 32 vCPUs (AMD EPYC).", "HSE06 single point (36 atoms, 9 k-points, spin-polarised, cell with vacuum): 2.3 h on 16 vCPUs (AMD EPYC).", "HSE06 single point (108 atoms, 6 k-points, spin-polarised, cell with vacuum): 4.7 h on 32 vCPUs (AMD EPYC).", "HSE06 single point, with its SCF unconverged (108 atoms, 6 k-points, spin-polarised, cell with vacuum): 46 min on 32 vCPUs (Intel Xeon).", "HSE06 single point, out of memory (108 atoms, 6 k-points, spin-polarised, cell with vacuum): 55 s on 16 vCPUs (AMD EPYC).", "Together these used 929 vCPU-hours.", "These runs were for 4 cuts of its faces together."]}}